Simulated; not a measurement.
{"material": "amorphous Ge₄₀Te₄₅Se₁₅", "family": "selector and phase-change alloys", "design": {"base": "Te", "second": "Se", "second_percent": 15, "third": "Ge", "third_percent": 40, "fourth": null, "fourth_percent": 0}, "nominal_atomic_percent": {"Ge": 40.0, "Se": 15.0, "Te": 45.0}, "method": "One cell of this glass, which learned potentials quenched from the melt and DFT then relaxed. One cell's values scatter about the glass's. The melts were cooled under a load, which was chosen to bring six trial glasses near their measured densities. So fast a quench leaves more disorder than a real glass has, and the composition may really crystallise or unmix. VASP then calculated the cells in r²SCAN+rVV10 at one k-point, without spin. A cell counts as relaxed if no force is over 0.15 eV/Å. A learned potential proposes how the ions follow a strain or a field, and directions in which it slides are pinned. That can leave one cell's modulus a fifth too high. The moduli are Voigt's averages, an upper bound. Neighbours are counted within 0.4 Å of the sum of their covalent radii but not across four-membered rings, and their means are over the atoms. The mean bond length averages each kind of bond's median. The formation energy is from the elements' crystals and molecules, whose runs had their own cutoff and k-meshes, with no correction. The electrons' responses are plain r²SCAN's. The spectrum is of independent electrons on a finer mesh, with the empty bands raised by HSE06's shift. Tauc's line is fitted where α is 100,000 to 400,000 per cm. The index is at 1550 nm, from that spectrum alone. The index leaves out the defects' absorption, below the Tauc gap or under 0.25 eV in r²SCAN. A nearly gapless cell's index can be a fifth from the others'.", "check_against_measurements": {"summary": "Against measurements on chalcogenide films and glasses, this method's mean error, and its root-mean-square error in a change, were: density 3% low and 4% (32 cases, and 1 with no value); Young's modulus 14% low and 20% (32 cases); index 7% high and 11% (18 cases); dielectric constant κ 4% high and 24% (8 cases, and 2 with no value); Tauc gap 22% low and 29% (27 cases). Over amorphous materials of all sorts, they were 1% high and 2% for 50 bond lengths, and 1% high and 13% for 53 coordination numbers. Between like materials the Tauc gap did no better than predicting no change. There were too few cases to judge dielectric constant κ. No formation energy or thermal conductivity was compared.", "properties": {"density": {"bar": "met", "least_change_taken_as_resolved": "10%"}, "Young's modulus": {"bar": "missed, with an error in a change of 20%, against a bar of 13% and 44% for predicting no change", "least_change_taken_as_resolved": "22%"}, "refractive index": {"bar": "missed, with an error in a change of 11%, against a bar of 3.5% and 22% for predicting no change", "least_change_taken_as_resolved": "13%"}, "mean bond length": {"bar": "missed, with an error in a change of 2.7% among films, against a bar of 2% and 22% for predicting no change", "least_change_taken_as_resolved": "4%"}, "mean coordination number": {"bar": "missed, with an error in a change of 13% (15% among films), against a bar of 10% and 69% for predicting no change", "least_change_taken_as_resolved": "17%"}}, "failed": {"Tauc gap, between like materials": "an error in a change of 29%, against a bar of 9% and 24% for predicting no change"}}, "atoms_in_the_cell": {"Ge": 40, "Se": 15, "Te": 45}, "density_g_per_cm3": 5.338, "youngs_modulus_gpa": 24.187, "mean_coordination": 2.86, "mean_bond_length_angstrom": 2.673, "formation_energy_ev_per_atom": 0.004, "bulk_modulus_gpa": 19.153, "shear_modulus_gpa": 9.378, "failures": [], "structure_from_the_learned_potential": {"cubic_cell_side_angstrom": 14.424, "positions_angstrom": {"Ge": [[5.999, 6.107, 1.675], [3.855, 6.244, 3.875], [13.504, 0.556, 11.672], [0.267, 9.568, 8.222], [6.071, 10.968, 10.997], [1.764, 7.649, 14.386], [6.871, 11.981, 6.725], [0.808, 13.796, 7.466], [12.813, 0.057, 8.225], [6.168, 11.532, 2.925], [9.644, 13.181, 4.745], [8.521, 10.846, 10.824], [9.355, 5.729, 4.568], [13.775, 6.295, 10.371], [4.823, 2.193, 3.286], [8.715, 1.783, 2.456], [8.507, 8.123, 1.82], [13.82, 11.47, 12.75], [3.372, 11.14, 14.158], [3.258, 4.112, 6.222], [12.798, 14.1, 4.51], [4.061, 3.977, 10.913], [6.543, 6.677, 11.775], [6.173, 2.933, 14.317], [13.914, 3.344, 14.179], [1.497, 10.171, 4.343], [0.307, 2.757, 5.158], [7.731, 3.69, 9.921], [0.713, 14.184, 0.597], [3.637, 13.942, 10.93], [13.834, 6.561, 2.153], [3.144, 10.843, 6.184], [6.029, 14.09, 1.322], [0.139, 6.566, 6.59], [13.009, 9.11, 12.967], [11.257, 7.745, 7.872], [6.938, 1.264, 9.352], [10.842, 3.325, 11.213], [10.194, 13.715, 8.313], [9.123, 5.067, 8.365]], "Se": [[4.283, 1.535, 0.872], [8.11, 6.372, 0.294], [4.581, 6.023, 6.258], [8.565, 4.06, 12.106], [2.708, 3.945, 3.899], [6.931, 0.473, 3.562], [5.912, 5.278, 9.644], [7.459, 7.096, 3.779], [13.2, 12.803, 10.795], [1.065, 4.229, 7.229], [13.238, 12.819, 0.217], [13.526, 1.898, 9.729], [6.583, 3.798, 2.391], [11.601, 12.322, 5.776], [8.24, 4.451, 6.244]], "Te": [[10.689, 3.751, 3.338], [1.434, 0.944, 12.784], [8.638, 7.666, 8.645], [12.277, 1.718, 6.197], [2.596, 12.679, 1.683], [5.497, 12.748, 9.218], [10.732, 14.204, 2.625], [10.93, 7.773, 5.102], [8.308, 10.965, 4.486], [4.114, 8.737, 0.51], [13.193, 4.821, 4.275], [4.911, 8.743, 10.61], [4.198, 13.111, 5.467], [14.414, 9.3, 0.919], [11.754, 5.834, 12.147], [5.351, 9.48, 6.744], [9.651, 12.516, 12.409], [11.744, 1.662, 13.263], [1.938, 11.61, 8.556], [10.583, 9.945, 13.844], [14.326, 1.74, 2.072], [1.995, 7.668, 8.251], [5.382, 1.608, 11.579], [4.862, 9.311, 3.939], [1.444, 7.415, 4.31], [11.873, 5.084, 0.437], [13.71, 9.901, 5.883], [11.008, 8.558, 2.314], [9.487, 8.531, 11.51], [2.414, 1.212, 8.741], [1.608, 7.343, 11.738], [1.046, 4.579, 11.701], [8.148, 0.844, 0.017], [4.63, 5.297, 13.264], [4.55, 2.023, 7.16], [8.456, 0.317, 6.517], [1.911, 11.035, 12.055], [5.446, 12.419, 13.145], [11.768, 5.141, 8.354], [1.27, 13.628, 4.875], [7.251, 10.183, 0.823], [12.58, 9.279, 9.775], [1.555, 5.304, 1.053], [9.221, 11.149, 8.302], [9.228, 0.399, 10.583]]}}, "structure_relaxed_by_dft": {"cubic_cell_side_angstrom": 14.516, "positions_angstrom": {"Ge": [[6.251, 6.21, 1.811], [3.979, 6.191, 3.909], [13.542, 0.606, 11.634], [0.134, 10.057, 7.526], [6.105, 11.164, 11.178], [1.851, 7.532, 14.242], [6.811, 12.151, 6.947], [0.994, 14.325, 7.459], [12.979, 0.039, 8.247], [6.34, 11.513, 3.127], [9.658, 13.204, 5.109], [8.564, 10.913, 11.029], [9.423, 5.408, 4.518], [14.205, 7.187, 9.72], [4.856, 2.323, 3.688], [8.835, 1.574, 2.57], [8.771, 8.095, 2.036], [13.799, 11.549, 12.721], [3.248, 11.191, 14.289], [3.203, 4.055, 6.268], [12.883, 14.027, 4.594], [4.337, 4.133, 11.577], [6.638, 6.924, 11.696], [6.015, 2.869, 0.296], [13.798, 3.221, 14.141], [2.001, 10.085, 4.024], [0.098, 2.6, 5.334], [7.74, 3.676, 10.038], [0.579, 14.218, 0.605], [3.517, 13.989, 11.235], [13.784, 6.432, 1.711], [3.241, 10.977, 6.104], [5.982, 14.126, 1.624], [14.512, 6.497, 6.149], [13.019, 9.14, 12.709], [10.635, 8.268, 7.899], [6.773, 1.25, 9.667], [10.908, 3.412, 11.118], [10.206, 13.792, 8.615], [8.953, 5.135, 8.328]], "Se": [[4.163, 1.461, 1.405], [8.421, 6.351, 0.498], [4.515, 5.973, 6.35], [8.716, 4.27, 12.123], [2.749, 3.896, 3.883], [7.042, 0.437, 3.777], [5.713, 5.191, 9.874], [7.664, 7.097, 3.995], [13.296, 12.93, 10.741], [0.947, 4.254, 7.168], [13.227, 12.802, 0.164], [13.616, 1.993, 9.727], [6.642, 3.867, 2.611], [11.643, 12.435, 6.168], [8.331, 4.157, 6.229]], "Te": [[10.827, 3.481, 3.202], [1.343, 0.953, 12.899], [8.043, 7.6, 8.615], [12.216, 1.698, 6.227], [2.393, 12.671, 1.775], [5.366, 12.903, 9.388], [10.689, 13.985, 2.824], [11.267, 7.202, 5.295], [8.385, 10.948, 4.837], [4.08, 8.78, 0.488], [13.492, 4.64, 3.879], [4.875, 8.972, 10.742], [4.491, 13.132, 5.306], [14.365, 9.033, 0.561], [12.47, 5.537, 11.989], [5.307, 9.552, 7.036], [9.801, 12.477, 12.671], [11.658, 1.625, 13.18], [1.911, 11.895, 8.301], [10.666, 9.773, 13.853], [14.221, 1.713, 1.992], [1.696, 7.959, 7.922], [5.228, 1.662, 11.972], [5.203, 9.212, 4.185], [1.544, 7.411, 4.047], [11.834, 5.136, 0.159], [14.012, 10.411, 5.033], [11.222, 8.565, 2.792], [9.471, 8.515, 11.563], [2.529, 1.372, 9.126], [1.948, 7.255, 11.564], [1.75, 4.493, 11.176], [8.006, 0.859, 0.131], [4.911, 5.66, 13.608], [4.62, 2.155, 7.478], [8.403, 0.277, 6.858], [1.852, 11.123, 12.104], [5.39, 12.513, 13.375], [11.552, 5.614, 8.204], [2.03, 0.347, 5.1], [7.464, 10.126, 1.059], [12.97, 9.623, 9.512], [1.515, 5.183, 0.745], [9.154, 11.237, 8.508], [9.04, 0.294, 10.886]]}}, "run_times": ["melt and quench on a learned NEP in LAMMPS, and an anneal on PET-MAD-S 1.6, 6 runs (100 atoms): 992 to 1,530 s each on 4 vCPUs (AMD EPYC).", "r²SCAN+rVV10 relaxation in VASP, 6 runs (100 atoms): 614 to 2,959 s each on 16 vCPUs (AMD EPYC).", "r²SCAN response to a field in VASP, 3 runs (100 atoms): 3,139 to 3,384 s each on 16 vCPUs (AMD EPYC).", "r²SCAN+rVV10 force constants in VASP, 3 runs (100 atoms): 426 to 581 s each on 16 vCPUs (AMD EPYC, Intel Xeon).", "r²SCAN+rVV10 elastic constants in VASP, 6 runs (100 atoms): 729 to 3,039 s each on 16 vCPUs (AMD EPYC, Intel Xeon).", "HSE06 levels in VASP, 4 runs (100 atoms): 135 to 237 s each on 16 vCPUs (AMD EPYC).", "r²SCAN optical spectrum in VASP, 4 runs (100 atoms): 509 to 661 s each on 16 vCPUs (AMD EPYC).", "r²SCAN response to a field in VASP, with no result: 85 s on 16 vCPUs (AMD EPYC)."]}